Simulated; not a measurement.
{"formula": "Cs4Ag3CaF12", "space_group": "Im-3m", "property": "Bader charges", "method": {"name": "r²SCAN, with Bader's analysis of the density", "program": "our DFT code", "known_error": "In our tests on over 100 crystals, our DFT code's and VASP's mean charges of an element differed by 0.01 e in the median, and by about 0.3 e at most, in perchlorates, where our DFT code's match a calculation with all the electrons."}, "notes": ["Sites are numbered by element in the order of the structure's list, and are given only where an element's atoms differ by 0.05 e or more.", "A range is over the atoms of one site, which the magnetic order or its distortion makes unlike.", "A Bader charge is not an oxidation state: in a salt it's usually smaller, and in an alloy it also counts how the atoms share the space.", "Our own script averages the atoms' charges, and gives any maximum of the density on a bond between two like atoms of a non-metal or metalloid to those atoms.", "Electrons between the atoms, as in an electride, count as an atom's unless the density has a maximum there.", "The remaining notes are on the crystal's structure and ground state.", "Without a U, r²SCAN can turn an insulating oxide or halide with moments into a metal.", "r²SCAN can give a metal moments that are too large, or that the real one lacks, and can choose the wrong order."], "caution": "The crystal's structure or ground state is in some doubt; see the notes after the results.", "structure": {"cell": {"a": 8.91}, "sites": [["Cs", "8c", 0.25, 0.25, 0.25], ["Ag", "6b", 0, 0.5, 0.5], ["Ca", "2a", 0, 0, 0], ["F", "12d", 0.25, 0, 0.5], ["F", "12e", 0.2517, 0, 0]], "relaxed_in": "r²SCAN", "starting_structure": "a calculated one from the Alexandria database"}, "values": {"mean_charges_e": {"Cs": 0.92, "Ag": 1.23, "Ca": 1.66, "F": -0.75}, "charges_of_unlike_sites_e": {"Ag": {"from": 1.14, "to": 1.27}, "F1": -0.71, "F2": -0.79}, "mean_basin_volumes_Å3": {"Cs": 31.3, "Ag": 14.6, "Ca": 11.3, "F": 14.4}}, "ground_state": {"method": "r²SCAN", "program": "our DFT code", "energy_above_hull_meV_per_atom": 30, "magnetic_order": "antiferromagnetic"}, "notes_on_the_results": {"notes": ["The remaining notes are on the crystal's structure and ground state.", "In its magnetic order, a distortion strains the crystal by up to 1.8% and shifts atoms by up to 0.07 Å, which is averaged out in the structure that is given.", "The ground state's Fermi level lies about 0.8 eV below a gap of about 3.8 eV, with 6 holes between them for every 40 atoms."]}, "run_times": {"this_property": ["Our DFT code, r²SCAN single point with Bader charges (40 atoms, 128 k-points, spin-polarised): 2.0 min on 16 vCPUs (Intel Xeon)."]}}